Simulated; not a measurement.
{"formula": "Cs4Au2BiP", "space_group": "Amm2", "property": "band gap", "method": {"name": "HSE06, without phonons or spin–orbit coupling, but for the values that name the coupling", "program": "dft", "known_error": "In our tests on 150 semiconductors to which it gave 1 to 4 eV, HSE06 missed the measured gap by 0.3 eV on average, and was up to about 1 eV too narrow in ionic ones."}, "notes": ["The change that spin–orbit coupling makes to the gap is from HSE06 made self-consistent with it.", "In our tests on 16 gaps under 4 eV, HSE06 with the coupling was 0.2 eV narrower than measured on average, and it can be 1 eV narrower in an ionic crystal.", "Coordinates of k are in the reciprocal axes of the conventional cell."], "structure": {"cell": {"a": 6.964, "b": 11.316, "c": 7.759}, "sites": [["Cs", "4d", 0, 0.1637, 0], ["Cs", "4e", 0.5, 0.1736, 0.3331], ["Au", "4c", 0.2795, 0, 0.6972], ["Bi", "2a", 0, 0, 0.4457], ["P", "2b", 0.5, 0, 0.9307]], "relaxed_in": "r²SCAN+rVV10", "starting_structure": "a calculated one from the Open Quantum Materials Database"}, "values": {"band_gap_eV": 1.52, "gap_type": "indirect", "valence_top_at": "Γ", "conduction_bottom_at": "zone-boundary point k = (0, 0.5, 0.5)", "least_direct_gap_eV": 1.71, "least_direct_gap_at": "Γ", "band_gap_with_spin_orbit_eV": 1.38, "least_direct_gap_with_spin_orbit_eV": 1.57}, "ground_state": {"method": "r²SCAN+rVV10", "program": "dft", "energy_above_hull_meV_per_atom": 18, "band_gap_eV": 1.13, "band_gap_with_spin_orbit_eV": 1.01, "magnetic_order": "none"}, "run_times": {"this_property": ["HSE06 single point with band energies, 2 runs (8 atoms): 19 s (3×3×3 k-mesh, bands at 2 k-points) and 24 s (48 k-points, bands at 4 k-points) on 16 vCPUs (Intel Xeon).", "HSE06+SOC single point with band energies (8 atoms, 3×3×3 k-mesh, bands at 2 k-points): 2.3 min on 16 vCPUs (Intel Xeon).", "Together these used 48 vCPU-minutes."]}}